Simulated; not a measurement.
{"formula": "Sc4Sn2CN", "space_group": "P-3m1", "property": "relaxed structure and formation energy", "method": {"name": "r²SCAN", "program": "dft", "known_error": "On alloys and other crystals with few anions or none in our tests, it missed measured formation enthalpies by 0.05 eV per atom and volumes by 1.5% on average. Its competing phases and elements may have used any of our builds. Put on one zero, their energies agreed within 0.13 meV per atom in nine of ten, but about one magnetic run in fifty ended in another state."}, "notes": ["A learned potential took the relaxation's first steps, and DFT finished it. No distortion of lower symmetry was looked for, except any that an order of spins or orbitals brings, so the crystal may be unstable against one.", "The values with spin–orbit coupling rest on a further run, with no atom moved. All the others leave it out.", "The hull is built from a list of measured and predicted phases of these elements, in the same method. Most of those were relaxed by a learned potential and then loosely by DFT, which in a few left the potential's cell as it was.", "In our tests the cohesive energies of 22 transition metals missed by 0.4 eV per atom on average, and a compound carries its elements' errors in proportion.", "The states at the Fermi level are averaged over about 0.1 eV.", "A label such as Sc1 counts that element's sites, in the structure's order.", "Our list of phases has no other structure of this formula, so none was compared."], "values": {"formation_energy_eV_per_atom": -1.097, "energy_above_hull_meV_per_atom": 19, "cohesive_energy_eV_per_atom": 5.48, "band_gap_eV": 0.0, "states_at_fermi_level_per_eV_per_atom": 0.4, "unenhanced_sommerfeld_coefficient_mJ_per_K2_per_mol_of_atoms": 0.94, "density_g_per_cm3": 5.24, "volume_Å3_per_atom": 17.57, "magnetic_order": "none", "formation_energy_with_spin_orbit_eV_per_atom": -1.097, "band_gap_with_spin_orbit_eV": 0.0, "states_at_fermi_level_with_spin_orbit_per_eV_per_atom": 0.4, "dimensions_of_bonding": 3, "is_polar": false, "nearest_neighbours_Å": {"Sc–N": 2.26, "Sc–C": 2.28, "Sc–Sn": 3.08}, "neighbours": {"Sc1": "3 C at 2.28 Å, 9 Sc (3 at 3.10 and 6 at 3.34 Å) and 3 Sn at 3.15 Å", "Sc2": "3 N at 2.26 Å, 9 Sc (3 at 3.05 and 6 at 3.34 Å) and 3 Sn at 3.08 Å", "Sn": "6 Sc (3 at 3.08 and 3 at 3.15 Å) and 6 Sn at 3.34 Å [anticuboctahedron]", "C": "6 Sc at 2.28 Å [CSc₆ octahedron, angles 86 to 94°]", "N": "6 Sc at 2.26 Å [NSc₆ octahedron, angles 85 to 95°]"}, "lowest_mixture_of_other_formulas": [{"formula": "Sc4Sn2C", "space_group": "I4/mmm", "share_of_atoms": 0.438, "formation_energy_eV_per_atom": -0.855, "structure_is_from": "Alexandria"}, {"formula": "ScN", "space_group": "Fm-3m", "share_of_atoms": 0.25, "formation_energy_eV_per_atom": -2.18, "structure_is_from": "the Materials Project"}, {"formula": "Sc2SnC", "space_group": "P6_3/mmc", "share_of_atoms": 0.25, "formation_energy_eV_per_atom": -0.786, "structure_is_from": "OQMD"}, {"formula": "Sn", "share_of_atoms": 0.062}], "energy_above_that_mixture_meV_per_atom": 19}, "structure": {"cell": {"a": 3.337, "c": 14.579}, "sites": [["Sc", "2d", "1/3", "2/3", 0.0831], ["Sc", "2d", "1/3", "2/3", 0.4191], ["Sn", "2d", "1/3", "2/3", 0.7461], ["C", "1a", 0, 0, 0], ["N", "1b", 0, 0, 0.5]], "relaxed_in": "r²SCAN", "before_relaxation": {"source": "a calculated one from the Open Quantum Materials Database", "space_group": "P-3m1", "cell": {"a": 3.339, "c": 14.676}, "sites": [["Sc", "2d", "1/3", "2/3", 0.0824], ["Sc", "2d", "1/3", "2/3", 0.4194], ["Sn", "2d", "1/3", "2/3", 0.7467], ["C", "1a", 0, 0, 0], ["N", "1b", 0, 0, 0.5]]}}, "notes_on_the_results": {"notes": ["Through its 3 C, Sc1 shares edges with 3 Sc, and corners with 9 Sc (Sc–C–Sc 94 to 180°). Through its 3 N, Sc2 shares edges with 3 Sc, and corners with 9 Sc (Sc–N–Sc 95 to 180°). That count leaves out Sn.", "The formation energy is relative to hcp Sc (ferromagnetic in r²SCAN, unlike the real metal; the moments lower that metal by about 40 meV per Sc atom), grey Sn, graphite and N₂ molecules.", "No lower state came from starting with parallel spins."]}, "run_times": {"relaxation_and_ground_state": ["The learned potential PET-MAD, first guess at the structure, which DFT may not use (8 atoms): 14 s on 4 vCPUs (AMD EPYC).", "r²SCAN single point, 5 runs (8 atoms): from 8 s (324 k-points, light settings) to 13 s (900 k-points) on 4 vCPUs (AMD EPYC), summing to 55 s.", "r²SCAN relaxation (8 atoms, 288 k-points, 6 steps): 16 s on 4 vCPUs (AMD EPYC).", "r²SCAN single point with band energies (8 atoms, 432 k-points, bands at 182 k-points): 8 s on 16 vCPUs (AMD EPYC).", "r²SCAN single point with density of states (8 atoms, 162 k-points, 1,296-point k-mesh for the density of states): 13 s on 4 vCPUs (AMD EPYC).", "r²SCAN+SOC single point with density of states (8 atoms, 162 k-points, 1,296-point k-mesh for the density of states): 16 s on 16 vCPUs (AMD EPYC).", "Together these used 13 vCPU-minutes."]}}